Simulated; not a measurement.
{"formula": "CaRh", "space_group": "Cmcm", "property": "magnetocrystalline anisotropy and orbital moments", "method": {"name": "r²SCAN with spin–orbit coupling, in the projected form, by second variation, summed by tetrahedra, without the spins' canting", "program": "dft", "known_error": "On 20 ferromagnetic metals in our tests, given their measured structures and orders, it had the measured easy direction for 16 and the anisotropy constant within a factor of two for 10, but another order can reverse its sign. r²SCAN has no unique form for spins that can tilt. On 60 random magnets with small cells, in the DFT code but with smearing, older PAW data and coarser k-meshes, the spin–orbit part in its multicollinear form, which we trust less, differed from the projected form's by a median of 21%, and had the other sign for 6."}, "notes": ["The anisotropy is for 0 K, and includes the dipolar energy. We haven't tested the orbital moments against measurements."], "caution": "The crystal's structure or ground state is in some doubt; see the notes after the results.", "values": {"anisotropy_constant_MJ_per_m3": 0.042, "anisotropy_energy_meV_per_magnetic_atom": 0.021, "easy_axis": "b", "hard_axis": "c", "direction_is_clear_of_the_k_point_error": false, "orbital_moments_μB": {"spins along b": {"Rh1": 0.051, "Rh2": 0.004}, "spins along a": {"Rh1": 0.032, "Rh2": 0.003}}}, "structure": {"cell": {"a": 8.618, "b": 7.109, "c": 5.362}, "sites": [["Ca", "8g", 0.184, 0.3433, 0.25], ["Rh", "4a", 0, 0, 0], ["Rh", "4c", 0, 0.6845, 0.25]], "relaxed_in": "r²SCAN", "starting_structure": "a calculated one from the Alexandria database"}, "ground_state": {"method": "r²SCAN", "program": "dft", "energy_above_hull_meV_per_atom": 48, "magnetic_order": "antiferromagnetic", "kind_of_order_is_decided_in_this_method": false}, "notes_on_the_results": {"notes": ["In the calculated order, spins are parallel out to 5.36 Å, and opposed in all of the Rh1–Rh1 pairs at 5.59 Å and in all at 6.20 Å. An element's sites are numbered as they come in the structure. The real crystal's pattern can be another.", "Spin–orbit coupling is added to the collinear state by second variation. In r²SCAN the spin moments within atomic spheres are Rh1 ±0.31, Rh2 ±0.03 μB.", "The easiest direction comes out as b. Spins along a cost 0.0215 meV per magnetic atom more, and along c, the hardest, 0.3328. The barrier between the first two is K = 0.042 MJ/m³, to within about 0.044 from the k-points and how they are summed. K is too near its error, so which direction is easier isn't settled.", "In meV per magnetic atom, the energy along a less that along b is made of +0.0207 from spin–orbit coupling in second variation with smearing, +0.0004 from removing the smearing and +0.0003 from the dipolar fields between the atoms (without a sample's shape). Half the change in each element's spin–orbit energy is Ca +0.0006, Rh +0.0217. That splits what two elements cause together equally between them, and would add up to the first part if second order were exact.", "Orbital moments are means over a site's atoms, projected on orthogonalised (Löwdin) atomic orbitals, in second variation, and positive where parallel to the atom's spin.", "The dipolar part is summed over the spin density of the run without spin–orbit coupling. It leaves out each atom's field on itself, taking an atom to be all the points that lie nearest to it.", "In its projected form, r²SCAN sees the spin density only along the direction that is being tested, so a tilt of the spins away from that direction has no exchange field. Symmetry lets the spins cant when they lie along some of these directions. The projected form leaves out the energy of that canting, which can exceed the whole anisotropy, and reverse its sign.", "The finest k-mesh has 1,440 points. The directions' energies are summed on it by tetrahedra, which have no smearing but converge more slowly with the k-mesh. The density, the spin and orbital moments and the elements' shares have a Gaussian smearing of 0.1 eV. The PAW data and the cutoff, of 495 eV, are the defaults of the DFT code.", "The remaining notes are on the crystal's structure and ground state.", "The magnetic order is undecided, since the lowest states are too close to rank with confidence. DFT often gives a metal weak moments that the real one lacks, so this one's may not be real."]}, "run_times": {"this_property": ["r²SCAN single point (16 atoms, 180 k-points, spin-polarised): 21 s on 8 vCPUs (Intel Xeon).", "NumPy and SciPy, dipolar sum over the spin density: 4 s on 8 vCPUs (Intel Xeon).", "r²SCAN single point with force-theorem magnetic anisotropy, continued from the converged state (16 atoms, 180 k-points, 1,440-point k-mesh for the non-self-consistent bands, spin-polarised): 6.9 min on 8 vCPUs (Intel Xeon).", "Together these used 58 vCPU-minutes."]}}